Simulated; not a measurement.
{"formula": "Zn(OH)2", "space_group": "P2_12_12_1", "property": "phonon spectrum", "method": {"name": "harmonic phonons by finite displacements in r²SCAN", "program": "The DFT code for the forces and phonopy 4.13 for the dynamical matrices, with our own scripts for the force constants, their interpolation and the sums", "known_error": "In our tests of r²SCAN on insulators without moments, the highest optical frequency at Γ, without any longitudinal shift, was typically 1.3% from the measured one (91 crystals) and the entropy at 298 K 1.2% (62), with nine in ten within about 6 and 4%, but one soft polar mode was 30% too low. Those tests had phonopy's usual interpolation, and not this one, which hasn't been tested against measurement. It's least sure for the softest sound waves, which it can make too stiff or too soft, and so for the displacements, above all in layers, chains or molecules."}, "notes": ["The force constants are from frozen waves at 8 distinct wavevectors, on a superlattice that is at least 9 Å across.", "The LO–TO splitting is from Born charges and ε∞ found by perturbation theory with r²SCAN.", "The optical frequencies at Γ are without the shift of the longitudinal modes.", "On a superlattice under 10 Å across the displacements may be off by 5% or more, since it has few of the long waves on which they rest.", "The sums over the modes are given whether or not the crystal survives to each temperature, and leave out anharmonicity and thermal expansion.", "An instability between the calculated wavevectors could be missed, as could a weak one to a uniform strain.", "The Debye temperature is that of a Debye spectrum with the same mean frequency, and can lie far from the usual one, which rests on the sound waves.", "Wavevectors q are in the reciprocal axes of the conventional cell.", "The remaining notes are on the crystal's structure and ground state.", "The gap in r²SCAN is typically 20 to 30% too narrow, by our tests."], "structure": {"cell": {"a": 4.921, "b": 5.236, "c": 8.063}, "sites": [["Zn", "4a", 0.0617, 0.1561, 0.1268], ["O", "4a", 0.1349, 0.6107, 0.5821], ["O", "4a", 0.1872, 0.836, 0.2201], ["H", "4a", 0.143, 0.1376, 0.7827], ["H", "4a", 0.1953, 0.4366, 0.6086]], "relaxed_in": "r²SCAN", "starting_structure": "a calculated one from the Materials Project"}, "values": {"has_imaginary_modes": false, "highest_frequency_cm-1": 3444, "optical_frequencies_at_gamma_cm-1": [66, 90, 112, 123, 126, 133, 141, 151, 153, 154, 192, 205, 223, 244, 253, 262, 291, 382, 385, 399, 401, 401, 410, 411, 422, 475, 483, 487, 492, 499, 517, 521, 545, 790, 800, 821, 828, 958, 961, 965, 986, 1056, 1063, 1086, 1088, 1111, 1124, 1172, 1178, 3255, 3257, 3295, 3308, 3367, 3380, 3385, 3397], "highest_longitudinal_frequency_at_gamma_cm-1": 3444, "frequencies_at_zone_boundary_cm-1": {"q = (0, 0, 1/2)": [47, 47, 56, 56, 81, 81, 126, 126, 134, 134, 156, 156, 167, 167, 229, 229, 255, 255, 280, 280, 385, 385, 403, 403, 411, 411, 423, 423, 482, 482, 492, 492, 509, 509, 536, 536, 805, 805, 826, 826, 959, 959, 977, 977, 1060, 1060, 1094, 1094, 1117, 1117, 1179, 1179, 3256, 3256, 3311, 3311, 3381, 3381, 3394, 3394], "q = (0, 1/2, 1/2)": [51, 51, 67, 67, 112, 112, 119, 119, 146, 146, 156, 156, 190, 190, 209, 209, 249, 249, 262, 262, 376, 376, 387, 387, 415, 415, 431, 431, 481, 481, 483, 483, 532, 532, 543, 543, 808, 808, 819, 819, 961, 961, 972, 972, 1069, 1069, 1077, 1077, 1149, 1149, 1155, 1155, 3275, 3275, 3280, 3280, 3383, 3383, 3418, 3418], "q = (1/2, 0, 1/2)": [60, 60, 62, 62, 109, 109, 123, 123, 135, 135, 141, 141, 187, 187, 191, 191, 257, 257, 289, 289, 385, 385, 402, 402, 406, 406, 421, 421, 484, 484, 493, 493, 510, 510, 537, 537, 782, 782, 838, 838, 963, 963, 966, 966, 1055, 1055, 1093, 1093, 1114, 1114, 1183, 1183, 3256, 3256, 3333, 3333, 3381, 3381, 3391, 3391], "q = (1/2, 0, 0)": [62, 62, 78, 78, 98, 98, 122, 122, 126, 126, 148, 148, 185, 185, 194, 194, 258, 258, 290, 290, 381, 381, 399, 399, 414, 414, 421, 421, 483, 483, 494, 494, 513, 513, 536, 536, 782, 782, 837, 837, 962, 962, 967, 967, 1054, 1054, 1094, 1094, 1114, 1114, 1183, 1183, 3256, 3256, 3338, 3338, 3372, 3372, 3399, 3399], "q = (0, 1/2, 0)": [68, 68, 74, 74, 100, 100, 120, 120, 137, 137, 162, 162, 190, 190, 213, 213, 244, 244, 265, 265, 379, 379, 386, 386, 412, 412, 431, 431, 478, 478, 486, 486, 527, 527, 549, 549, 805, 805, 820, 820, 958, 958, 975, 975, 1069, 1069, 1074, 1074, 1145, 1145, 1158, 1158, 3275, 3275, 3281, 3281, 3381, 3381, 3421, 3421], "q = (1/2, 1/2, 0)": [77, 77, 78, 78, 109, 109, 117, 117, 127, 127, 153, 153, 191, 191, 193, 193, 265, 265, 287, 287, 376, 376, 380, 380, 419, 419, 420, 420, 481, 481, 485, 485, 534, 534, 536, 536, 802, 802, 811, 811, 963, 963, 970, 970, 1070, 1070, 1081, 1081, 1151, 1151, 1154, 1154, 3275, 3275, 3286, 3286, 3396, 3396, 3405, 3405], "q = (1/2, 1/2, 1/2)": [84, 84, 84, 84, 106, 106, 106, 106, 143, 143, 143, 143, 190, 190, 190, 190, 277, 277, 277, 277, 378, 378, 378, 378, 419, 419, 419, 419, 483, 483, 483, 483, 535, 535, 535, 535, 806, 806, 806, 806, 966, 966, 966, 966, 1076, 1076, 1076, 1076, 1153, 1153, 1153, 1153, 3280, 3280, 3280, 3280, 3400, 3400, 3400, 3400]}, "dispersion_cm-1": {"(ζ, 0, 0)": {"ζ = 0": [0, 0, 0, 66, 90, 112, 123, 130, 133, 141, 151, 153, 155, 192, 223, 234, 250, 253, 262, 291, 382, 385, 399, 401, 410, 411, 422, 437, 475, 483, 492, 499, 514, 517, 521, 545, 790, 802, 821, 828, 959, 961, 965, 986, 1056, 1063, 1086, 1102, 1111, 1124, 1172, 1179, 3255, 3257, 3295, 3367, 3369, 3385, 3392, 3397], "ζ = 1/4*": [37, 47, 69, 75, 86, 100, 118, 126, 137, 140, 146, 147, 170, 192, 207, 210, 253, 261, 277, 291, 382, 385, 396, 401, 413, 414, 417, 429, 479, 488, 488, 498, 514, 515, 525, 543, 784, 791, 829, 836, 960, 960, 966, 978, 1056, 1058, 1089, 1100, 1110, 1120, 1176, 1181, 3256, 3256, 3311, 3359, 3368, 3379, 3397, 3398], "ζ = 1/2": [62, 62, 78, 78, 98, 98, 122, 122, 126, 126, 148, 148, 185, 185, 194, 194, 258, 258, 290, 290, 381, 381, 399, 399, 414, 414, 421, 421, 483, 483, 494, 494, 513, 513, 536, 536, 782, 782, 837, 837, 962, 962, 967, 967, 1054, 1054, 1094, 1094, 1114, 1114, 1183, 1183, 3256, 3256, 3338, 3338, 3372, 3372, 3399, 3399]}, "(0, ζ, 0)": {"ζ = 0": [0, 0, 0, 66, 90, 112, 123, 126, 134, 142, 151, 153, 154, 205, 208, 223, 244, 253, 262, 298, 385, 395, 401, 401, 410, 410, 411, 422, 475, 483, 487, 492, 513, 521, 545, 549, 790, 800, 826, 828, 959, 961, 965, 990, 1056, 1065, 1086, 1088, 1111, 1131, 1172, 1178, 3255, 3271, 3295, 3308, 3367, 3380, 3385, 3444], "ζ = 1/4*": [37, 39, 74, 81, 91, 103, 116, 117, 137, 142, 156, 160, 164, 204, 208, 221, 241, 251, 261, 284, 377, 387, 389, 399, 408, 413, 423, 430, 477, 483, 483, 489, 520, 525, 547, 549, 793, 807, 818, 828, 957, 963, 967, 983, 1060, 1067, 1081, 1083, 1123, 1140, 1163, 1173, 3261, 3273, 3289, 3295, 3371, 3385, 3398, 3437], "ζ = 1/2": [68, 68, 74, 74, 100, 100, 120, 120, 137, 137, 162, 162, 190, 190, 213, 213, 244, 244, 265, 265, 379, 379, 386, 386, 412, 412, 431, 431, 478, 478, 486, 486, 527, 527, 549, 549, 805, 805, 820, 820, 958, 958, 975, 975, 1069, 1069, 1074, 1074, 1145, 1145, 1158, 1158, 3275, 3275, 3281, 3281, 3381, 3381, 3421, 3421]}, "(0, 0, ζ)": {"ζ = 0": [0, 0, 0, 66, 90, 112, 125, 126, 133, 141, 151, 153, 154, 192, 205, 244, 253, 260, 263, 291, 382, 385, 399, 401, 410, 411, 421, 437, 475, 483, 487, 499, 507, 517, 521, 545, 800, 814, 821, 828, 959, 961, 965, 986, 1056, 1063, 1088, 1101, 1111, 1124, 1178, 1179, 3255, 3257, 3308, 3314, 3380, 3385, 3387, 3397], "ζ = 1/4*": [25, 29, 42, 61, 78, 112, 119, 128, 131, 139, 154, 156, 156, 181, 215, 243, 248, 261, 269, 288, 384, 385, 399, 404, 409, 414, 418, 432, 478, 486, 486, 497, 507, 512, 528, 543, 801, 811, 822, 828, 959, 961, 969, 983, 1057, 1062, 1090, 1099, 1113, 1122, 1178, 1179, 3255, 3257, 3309, 3313, 3380, 3383, 3390, 3396], "ζ = 1/2": [47, 47, 56, 56, 81, 81, 126, 126, 134, 134, 156, 156, 167, 167, 229, 229, 255, 255, 280, 280, 385, 385, 403, 403, 411, 411, 423, 423, 482, 482, 492, 492, 509, 509, 536, 536, 805, 805, 826, 826, 959, 959, 977, 977, 1060, 1060, 1094, 1094, 1117, 1117, 1179, 1179, 3256, 3256, 3311, 3311, 3381, 3381, 3394, 3394]}}, "density_of_states": {"bin_width_cm-1": 200, "percent_of_modes": [24, 15, 21, 2, 11, 13, 0, 0, 0, 0, 0, 0, 0, 0, 0, 0, 11, 2]}, "mean_frequency_cm-1": 885, "mean_frequency_by_element_cm-1": {"Zn": 178, "O": 427, "H": 1697}, "debye_temperature_of_the_mean_frequency_K": 1699, "widest_gap_cm-1": 2072, "branch_groups": [{"branches": 20, "range_cm-1": [0, 298], "kinetic_energy_percent": {"Zn": 49, "O": 48}}, {"branches": 8, "range_cm-1": [374, 437], "kinetic_energy_percent": {"O": 79, "Zn": 17}}, {"branches": 4, "range_cm-1": [475, 499], "kinetic_energy_percent": {"O": 83, "Zn": 12}}, {"branches": 4, "range_cm-1": [507, 549], "kinetic_energy_percent": {"O": 88}}, {"branches": 4, "range_cm-1": [782, 838], "kinetic_energy_percent": {"H": 94}}, {"branches": 4, "range_cm-1": [957, 990], "kinetic_energy_percent": {"H": 96}}, {"branches": 4, "range_cm-1": [1054, 1102], "kinetic_energy_percent": {"H": 94}}, {"branches": 4, "range_cm-1": [1110, 1183], "kinetic_energy_percent": {"H": 96}}, {"branches": 8, "range_cm-1": [3255, 3444], "kinetic_energy_percent": {"H": 94}}], "zero_point_energy_meV_per_atom": 164.7, "vibrational_free_energy_meV_per_atom": {"50 K": 164, "100 K": 163, "200 K": 155, "298 K": 143, "600 K": 77, "1000 K": -54}, "vibrational_entropy_J_per_K_mol_atoms": {"50 K": 1.4, "100 K": 4.4, "200 K": 10.1, "298 K": 14.9, "600 K": 26.3, "1000 K": 36.4}, "isochoric_heat_capacity_J_per_K_mol_atoms": {"50 K": 2.7, "100 K": 6.0, "200 K": 10.6, "298 K": 13.7, "600 K": 18.5, "1000 K": 20.9}, "isochoric_specific_heat_at_298_K_J_per_g_K": 0.69, "mean_on_site_force_constant_N_per_m": {"Zn": 196, "O": 372, "H": 246}, "rms_displacement_along_one_axis_at_298_K_Å": {"Zn": 0.112, "O": 0.117, "H": 0.159}, "rms_displacement_along_one_axis_at_0_K_Å": {"Zn": 0.048, "O": 0.064, "H": 0.126}, "rms_displacement_by_axis_at_298_K_Å": {"Zn": {"a": 0.112, "b": 0.11, "c": 0.114}, "O": {"a": 0.114, "b": 0.113, "c": 0.123}, "H": {"a": 0.152, "b": 0.151, "c": 0.172}}}, "measured": ["Measured: heat capacity 17.3 cal/(mol K) (298 K).", "Measured: standard entropy 81.2 J/(mol K), or 16.2 J/(K·mol of atoms) (single crystal, 298 K).", "Measured: standard entropy 16.2 J/(K·mol of atoms) (single crystal, 298 K)."], "ground_state": {"method": "r²SCAN", "program": "dft", "energy_above_hull_meV_per_atom": 1, "magnetic_order": "none"}, "notes_on_the_results": {"notes": ["For the interpolation, each force constant, apart from the dipoles' part, which is summed by Ewald's method, is shared among its pair's periodic images, with weights that fall as the seventh power of their distance, and the shares are then adjusted to meet Born and Huang's conditions of rotational invariance and zero stress. That leaves the modes at the superlattice's own wavevectors as they were calculated.", "The zone's boundary is listed only where a wave doubles the cell. The softest mode there has 67% of its kinetic energy on Zn and 31% on O, and moves the atoms mostly along b.", "The dispersion's lines are in the reciprocal axes of the conventional cell, and run from Γ up to the wave that doubles the primitive cell. A point with * is interpolated, which is least sure for the lowest branches, and can make a real mode imaginary, or an imaginary one real. At ζ = 0 the longitudinal modes have their shift for that direction. On a superlattice under 10 Å across, a low mode with * can be off by half or more, as one was in our test of HfVGe."]}, "run_times": {"this_property": ["r²SCAN single point, 31 runs (20 atoms, 64 k-points): 13 to 20 s each on 4 vCPUs (AMD EPYC), summing to 8.7 min.", "r²SCAN single point, 105 runs (40 atoms, 32 k-points): 6 to 14 s each on 16 vCPUs, summing to 19 min.", "r²SCAN DFPT permittivity and Born charges with their ground state (20 atoms, 48 k-points, further k-points of its own for the field's response): 13 s on 16 vCPUs (AMD EPYC).", "phonopy, phonon spectrum and thermal properties from given force constants (20 atoms): 10 s on 4 vCPUs (Intel Xeon).", "phonopy, phonon spectrum and thermal properties from given force constants (20 atoms): 30 s on 1 vCPU (Intel Xeon).", "phonopy, phonon density of states from given force constants (20 atoms): 8 s on 1 vCPU (Intel Xeon).", "phonopy, phonon dispersion from given force constants (20 atoms): 1 s on 1 vCPU (Intel Xeon).", "Together these used 5.8 vCPU-hours."]}}